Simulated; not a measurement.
{"formula": "LaCoRhGa2", "space_group": "P2_1/m", "property": "altermagnetism and spin splitting", "method": {"name": "r²SCAN", "program": "dft", "known_error": "Its classing of a given order agreed with a second analysis for all 137 antiferromagnets in our tests, so it is as sure as the calculated order and structure."}, "notes": ["These values belong to the calculated collinear order, which may well not be the real one, and another order would have others.", "The remaining notes are on the crystal's structure and ground state.", "r²SCAN puts the magnetic metals Cr, Fe and Co too low in energy beside many of their compounds, so one that has been made can seem unstable, most of all where that element is among its competing phases.", "r²SCAN can give a metal moments that are too large, or that the real one lacks, and can choose the wrong order."], "structure": {"cell": {"a": 4.426, "b": 4.315, "c": 9.445, "beta": 90.32}, "sites": [["La", "2e", 0.2335, 0.25, 0.2586], ["Co", "2e", 0.1813, 0.25, 0.8959], ["Rh", "2e", 0.7472, 0.25, 0.5013], ["Ga", "2e", 0.2495, 0.25, 0.636], ["Ga", "2e", 0.6974, 0.25, 0.9979]], "relaxed_in": "r²SCAN", "starting_structure": "a calculated one from the Open Quantum Materials Database"}, "values": {"is_altermagnet": false, "largest_spin_moment_within_a_sphere_μB": 1.19}, "ground_state": {"method": "r²SCAN", "program": "dft", "energy_above_hull_meV_per_atom": 113, "magnetic_order": "antiferromagnetic"}, "notes_on_the_results": {"notes": ["In the calculated order, spins are opposed in all of the Co–Co pairs at 3.34 Å and in all at 4.05 Å. The real crystal's pattern can be another.", "It isn't an altermagnet, since an inversion takes one spin's atoms to the other's, which makes the two spins' bands the same at every k-point. None of the orders that were searched is one.", "The remaining notes are on the crystal's structure and ground state.", "The crystal's relaxation began in space group P4/nmm with 10 atoms in the primitive cell, and didn't keep that symmetry."]}}